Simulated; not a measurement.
{"formula": "La2Ni3PdSi4", "space_group": "P-4m2", "property": "plasma frequency and Fermi velocity", "method": {"name": "r²SCAN", "program": "The DFT code and BoltzTraP2 26.3.1", "known_error": "In our tests on 28 metals, its plasma frequencies missed the measured ones by 13% in the median and were mostly too high, most of all in the magnets Fe and FeSn, at 1.7 and 2.6 times the measured."}, "notes": ["BoltzTraP2 interpolated the bands from 765 irreducible k-points. The sums over the Fermi surface are at 300 K, without spin–orbit coupling. The plasma frequency is Drude's, unscreened. All electrons are taken to have one mean free path λ, which isn't calculated. Correlations that make electrons heavier are left out."], "values": {"plasma_frequency_eV": 4.28, "rms_fermi_velocity_1e5_m_per_s": 4.42, "resistivity_times_mean_free_path_1e-16_ohm_m2": 12.4, "lowest_plasma_frequency_eV": 2.91, "highest_plasma_frequency_eV": 4.82, "resistivity_times_mean_free_path_along_best_axis_1e-16_ohm_m2": 9.93, "resistivity_times_mean_free_path_along_worst_axis_1e-16_ohm_m2": 24.7}, "structure": {"cell": {"a": 4.117, "c": 9.793}, "sites": [["La", "2g", 0, 0.5, 0.2576], ["Ni", "1a", 0, 0, 0], ["Ni", "2g", 0, 0.5, 0.6182], ["Pd", "1b", 0.5, 0.5, 0], ["Si", "1c", 0.5, 0.5, 0.5], ["Si", "1d", 0, 0, 0.5], ["Si", "2g", 0, 0.5, 0.8678]], "relaxed_in": "r²SCAN", "starting_structure": "a calculated one from the Alexandria database"}, "ground_state": {"method": "r²SCAN", "program": "dft", "energy_above_hull_meV_per_atom": 12, "magnetic_order": "none"}, "notes_on_the_results": {"notes": ["The plasma frequency is 4.82 eV in the ab plane and 2.91 along c, with a root mean square of 4.28. On their own k-mesh, these sums have 0.60 states per eV and atom at the Fermi level.", "The resistivity times λ is 9.93 × 10⁻¹⁶ Ω m² in the ab plane and 24.7 along c, with a harmonic mean of 12.4."]}, "run_times": {"this_property": ["r²SCAN single point with band energies (10 atoms, 256 k-points, bands at 56 k-points): 26 s on 4 vCPUs (AMD EPYC).", "r²SCAN single point with band energies, 6 runs (10 atoms, 256 k-points): from 12 s (bands at 126 k-points) to 28 s (bands at 320 k-points) on 16 vCPUs (AMD EPYC), summing to 2.2 min.", "BoltzTraP2, band interpolation and Boltzmann transport, 4 runs (10 atoms, 7 bands): from 3 s (56 irreducible k-points) to 7 s (765 irreducible k-points) on 4 vCPUs (AMD EPYC), summing to 17 s.", "Together these used 39 vCPU-minutes."]}}